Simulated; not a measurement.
{"formula": "C17H16N2", "space_group": "P-1", "property": "point defect", "of": {"defect": "N vacancy", "site": ["N", "2i", 0.1676, 0.8679, 0.1912]}, "method": {"name": "HSE06 supercell at one k-point, with the atoms held where r²SCAN+rVV10 left them after a search in PBEsol, and corrected for its size", "program": "VASP 6.6.1, with our DFT code for the band gap and the permittivities, and pydefect 0.10.1 for the correction", "known_error": "Seven anion vacancies' levels were 0.5 eV from measured ones on average."}, "notes": ["Charges from +3 to −1 were calculated, in a supercell of 140 atoms whose images lie 10.4 Å apart. There, at one mean-value k-point, away from Γ, VASP relaxed 15 defect structures with PBEsol, and then, with r²SCAN+rVV10, the best at each charge that the defect held. A relaxation stops, often at its first step in the second functional, once it is predicted to gain under 4 meV more in the first or 8 meV in the second, and that gain is counted. One that runs out of steps may have up to 50 meV left. The size correction (after Kumagai and Oba) uses a static permittivity of 2.7 to 3.6 by axis. Of two sites it is on the one that is lowest at a charge of +1, by 0.08 eV in PBEsol. Its other charges were started only there, and on another site its levels may differ.", "Only the nearest neighbours are listed, so longer bonds may be left out.", "The remaining notes are on the crystal's structure and ground state.", "In a crystal of molecules, the gap in r²SCAN+rVV10 was typically 35 to 45% narrower than by G₀W₀ in our tests."], "caution": "Some of these results are doubtful; see the notes after them.", "structure": {"cell": {"a": 7.842, "b": 8.358, "c": 9.931, "alpha": 82.32, "beta": 89.11, "gamma": 79.53}, "sites": [["C", "2i", 0.0334, 0.3086, 0.4294], ["C", "2i", 0.0175, 0.754, 0.6836], ["C", "2i", 0.0449, 0.7225, 0.4459], ["C", "2i", 0.1475, 0.848, 0.6713], ["C", "2i", 0.1803, 0.2139, 0.9666], ["C", "2i", 0.1766, 0.8158, 0.4332], ["C", "2i", 0.1972, 0.3761, 0.9703], ["C", "2i", 0.2272, 0.8778, 0.5472], ["C", "2i", 0.2529, 0.9122, 0.0635], ["C", "2i", 0.2574, 0.8536, 0.3002], ["C", "2i", 0.2729, 0.0882, 0.0575], ["C", "2i", 0.3091, 0.4137, 0.0644], ["C", "2i", 0.3867, 0.1259, 0.152], ["C", "2i", 0.4061, 0.289, 0.1527], ["C", "2i", 0.4272, 0.2543, 0.6216], ["C", "2i", 0.4419, 0.8776, 0.3005], ["C", "2i", 0.4367, 0.4236, 0.6601], ["H", "2i", 0.0059, 0.6752, 0.357], ["H", "2i", 0.0454, 0.269, 0.2197], ["H", "2i", 0.0929, 0.1842, 0.8936], ["H", "2i", 0.1351, 0.3816, 0.42], ["H", "2i", 0.1238, 0.4732, 0.8994], ["H", "2i", 0.1869, 0.9009, 0.7569], ["H", "2i", 0.1715, 0.8971, 0.9796], ["H", "2i", 0.3268, 0.9532, 0.5389], ["H", "2i", 0.3223, 0.5402, 0.0673], ["H", "2i", 0.2998, 0.2226, 0.6435], ["H", "2i", 0.3355, 0.5173, 0.6078], ["H", "2i", 0.3805, 0.8334, 0.0564], ["H", "2i", 0.4188, 0.4244, 0.7693], ["H", "2i", 0.4379, 0.542, 0.3667], ["H", "2i", 0.4488, 0.2552, 0.5122], ["H", "2i", 0.4976, 0.3145, 0.2241], ["N", "2i", 0.1676, 0.8679, 0.1912], ["N", "2i", 0.4936, 0.0045, 0.2375]], "relaxed_in": "r²SCAN+rVV10", "starting_structure": "a measured one from the Crystallography Open Database"}, "values": {"host_band_gap_eV": 3.58, "stable_charges": [1, 0, -1], "transition_levels": [{"charges": "+1/0", "above_valence_band_eV": 0.36, "below_conduction_band_eV": 3.22}, {"charges": "0/-1", "above_valence_band_eV": 3.14, "below_conduction_band_eV": 0.44}]}, "ground_state": {"method": "r²SCAN+rVV10", "program": "our DFT code", "energy_above_hull_meV_per_atom": 181, "magnetic_order": "none"}, "notes_on_the_results": {"notes": ["VASP then ran HSE06 on three of the defect's structures and on the perfect cell, with the atoms held. Those are the states that were stable in r²SCAN or might become so, and the hybrid hasn't tested any other charge. The valence-band top is the perfect cell's highest level, moved by r²SCAN's step from its k-point to the true top, and the gap of 3.6 eV is HSE06's by our DFT code.", "As the Fermi level rises through the gap, the defect's charge goes from +1 to 0, then −1. (+1/0) lies 0.36 eV above the valence-band top and 3.22 eV below the conduction-band bottom. (0/−1) lies 3.14 eV above the valence-band top and 0.44 eV below the conduction-band bottom.", "Counting from the valence-band top, the study from r²SCAN+rVV10's energies, in the same gap, has (+1/0) at 0.36 eV; (0/−1) at 3.06 eV.", "At a charge of +1, one H atom nearby moves 2.1 Å, into the empty site, and then has 1 C at 1.09 Å, while 2 other H atoms move 1.1 Å, and two C have formed a bond of 1.48 Å. At a charge of 0, with one unpaired electron and 45% of the atoms' spin on one C and one N, one H atom nearby moves 2.1 Å, into the empty site, and then has 1 C at 1.10 Å, while one other H atom moves 1.1 Å towards the site, and two C have formed a bond of 1.50 Å. At a charge of −1, one H atom nearby moves 1.9 Å, into the empty site, and then has 1 C at 1.10 Å, and two C have formed a bond of 1.52 Å.", "HSE06 often makes so wide a gap too narrow, by a few tenths of an eV or, in the widest, by over 2 eV, so levels may lie further from one edge or both than is given, and one just inside the true gap may be missed.", "The remaining notes are on the crystal's structure and ground state.", "Its volume ends 7% smaller than in the measured structure from which it began. The calculation leaves out thermal and zero-point expansion."]}, "run_times": {"this_property": ["Our DFT code, r²SCAN single point, 2 runs (70 atoms): 6 s (18 k-points) and 14 s (64 k-points) on 16 vCPUs (AMD EPYC).", "Our DFT code, r²SCAN single point with band energies, 3 runs (70 atoms): from 12 s (18 k-points, bands at 44 k-points) to 29 s (40 k-points, bands at 4 k-points) on 16 vCPUs, summing to 58 s.", "Our DFT code, HSE06 single point with band energies (70 atoms, 18 k-points, bands at 2 k-points): 5.7 min on 32 vCPUs (Intel Xeon).", "Our DFT code, r²SCAN DFPT Γ-point phonons, permittivity and Born charges with their ground state (70 atoms, 32 k-points, further k-points of its own for the field's response): 5.3 min on 16 vCPUs (Intel Xeon).", "pydefect, finite-size charge corrections, 16 runs: 2 to 3 s each on 4 vCPUs, summing to 36 s.", "Its runs, timed or not, include those on the perfect crystal, and the semilocal search for the defect's structures."]}}